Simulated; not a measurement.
{"formula": "DyCo3Ga2", "space_group": "P6/mmm", "property": "orbital make-up of the electronic states", "method": {"name": "r²SCAN, with Löwdin's projections of the states", "program": "our DFT code", "known_error": "In our tests on 61 crystals, our DFT code and VASP agreed within 0.05 eV on a centre and 1 point on a share nine times in ten, but another choice of orbitals often changes a share by 10 to 60% of itself, and typically moves a centre by 0.1 eV, or by 0.3 for an early metal's d and 0.7 for a metal's p."}, "notes": ["Our DFT code projects the states on free atoms' orbitals, made orthogonal by Löwdin's method, and our own script averages over energy, so counts and shares are approximate.", "A shell's centre is the mean energy of the middle 80% of its filled states, over all its element's atoms, and its marks are the means around their 10% and 90% points. Its count includes its share of the bonds, so a formally empty shell has one too.", "Energies are from the Fermi level, and states are counted down to −12 eV, or −17 for Dy 5d, Ga 4s and Ga 4p. A shell may have gaps between its marks, so its centre is a mean and needn't be a level. Weight in a distant band can pull a mark far out, and the centre too.", "Densities of states are of both spins, and are converged to about 5%, except beside narrow peaks and in dips. Those at the Fermi level are averaged over about 0.1 eV, so beside a steep edge they take in its tail.", "The rest of the states lies in shells that aren't named, such as most elements' outer s, or in no orbital, as between the atoms. Most metals' empty p shells aren't projected on, so their neighbours' counts and shares take in part of that weight.", "The d shell of Dy is wide enough to take in part of the neighbours' states, so its weight in the filled states and at the Fermi level can be too high.", "The remaining notes are on the crystal's structure and ground state.", "Dy is calculated as trivalent, with its 4f electrons held in the core, so their moment and levels are left out. Its PAW file is pslibrary's, regenerated with an added f projector that was set by agreement with VASP.", "r²SCAN puts the magnetic metals Cr, Fe and Co too low in energy beside many of their compounds, so one that has been made can seem unstable, most of all where that element is among its competing phases.", "r²SCAN can give a metal moments that are too large, or that the real one lacks, and can choose the wrong order."], "structure": {"cell": {"a": 8.756, "c": 3.985}, "sites": [["Dy", "1a", 0, 0, 0], ["Dy", "2d", "1/3", "2/3", 0.5], ["Co", "3f", 0.5, 0, 0], ["Co", "6l", 0.1853, 0.3706, 0], ["Ga", "6k", 0.3075, 0, 0.5]], "relaxed_in": "r²SCAN", "starting_structure": "a calculated one from the Materials Project"}, "values": {"filled_shells": {"Dy 5d": {"electrons_per_atom": 2.2, "centre_eV": -2.8, "lower_mark_eV": -7.0, "upper_mark_eV": -0.6}, "Co 3d": {"electrons_per_atom": 7.8, "centre_eV": -2.36, "lower_mark_eV": -4.1, "upper_mark_eV": -0.8}, "Ga 4s": {"electrons_per_atom": 1.1, "centre_eV": -7.35, "lower_mark_eV": -9.7, "upper_mark_eV": -2.9}, "Ga 4p": {"electrons_per_atom": 2.5, "centre_eV": -3.67, "lower_mark_eV": -7.3, "upper_mark_eV": -0.9}}, "states_at_the_fermi_level_per_eV_per_atom": 0.56, "mean_states_per_eV_per_atom_in_ranges_from_the_fermi_level": {"−1.5 to 0 eV": 0.82, "−0.3 to 0 eV": 0.59, "0 to 0.3 eV": 0.69, "0 to 1.5 eV": 0.72}, "shares_at_the_fermi_level_percent": {"Co 3d": 64, "Ga 4p": 14, "Dy 5d": 11, "Ga 4s": 1, "the rest": 10}, "states_at_the_fermi_level_per_eV_per_atom_of_its_element": {"Dy 5d": 0.36, "Co 3d": 0.71, "Ga 4s": 0.02, "Ga 4p": 0.24}}, "ground_state": {"method": "r²SCAN", "program": "our DFT code", "energy_above_hull_meV_per_atom": 59, "magnetic_order_without_4f_moments": "antiferromagnetic"}, "notes_on_the_results": {"notes": ["Within 1.5 eV of the Fermi level the density of states, per eV and atom and averaged over about 0.1 eV, is highest (1.16) at −1.00 eV. Within 1.5 eV of the Fermi level it is lowest (0.53) at +1.35 eV.", "The remaining notes are on the crystal's structure and ground state.", "Another structure of this formula, one built by analogy with a form of TbCo₃Ga₂, in space group P-62m, lies 18 meV per atom below the crystal."]}, "run_times": {"this_property": ["Our DFT code, r²SCAN single point with density of states (36 atoms, 5×5×5 k-mesh, 9×9×9 k-mesh for the density of states, spin-polarised): 2.4 min on 16 vCPUs (AMD EPYC)."]}}